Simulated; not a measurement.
{"film": "amorphous In–Ga–Zn oxide (In:Ga:Zn = 3:2:1)", "defect": "one added H", "method": "Plane-wave PAW DFT in VASP 6.6.1, with the potentials In_d, Ga_d_GW, Zn, O and H, at 450 eV, in a periodic amorphous cell of about 72 metal atoms, made self-consistent at the one k-point (¼, ¼, ¼). Each run begins with a rough one in PBEsol, which in a charged cell gives a BRMIX warning, as it starts from neutral atoms. Every run is a single point at a structure that r²SCAN relaxed in our DFT code, in a cell that a learned potential had quenched. A defect's structure is a minimum from a search about one site. It needn't be the lowest there, nor its charge the stable one. The cell has one defect for about 100 O, and a uniform background cancels any charge. Its O are matched to the perfect film's by the least movement, which also names any vacant site, and a distance from the defect is from the nearest of that site and its H. The O K edge is the absorption of X-rays by one O's 1s electron, in the dipole approximation, as the mean of three polarisations. The cell is made self-consistent, without spin, with a whole 1s electron or half of one taken from that O and from the cell, in the meta-GGA r²SCAN or LAK. With that density held, the empty levels are found at four special k-points. A line's energy is its level, plus the cost in total energy of the whole hole in the same functional, plus one constant for each method, which puts crystalline ZnO's highest peak at 537.6 eV, the median of seven published spectra, which span 1.1 eV. Lines are Gaussians, 1 eV wide at half height, and there are no vibrations or excitations of a second electron. Everything is for 528 to 548 eV. The edge is where the cross-section first reaches 0.25 Mb, the mean energy is weighted by it, and a peak is a maximum that stands out by 3% of the highest. An initial-state shift is the depth of r²SCAN's 1s level with no hole, less the mean in the perfect cell. For that, the levels of the half of the atoms that lie furthest from the defect are aligned with the perfect cell's. The O is the hydroxyl's, or at a vacancy the one within 4 Å whose level the vacancy changes most, up or down. It's compared with the O at the same site of the perfect film. A film's spectrum would be the mean over all its O. The initial-state shifts aren't corrected for the charged defect's periodic images or background. In, Ga and Zn count as bonded to O within 2.65, 2.35 and 2.5 Å, and to H within 2.45, 2.2 and 2.25, and H to O within 1.3.", "film's_making": "The film is modelled by 8 cubic, periodic and stoichiometric cells of 174 atoms, with no surface and no hydrogen of their own. A learned potential cooled each from a melt, at 10 K/ps from 1,900 to 700 K, at no pressure. r²SCAN relaxed the cells to zero pressure, though a cube keeps a shear stress of about 1 GPa, and aged them: it put a vacancy (neutral, and +2) or a proton at each O, or a hydride beside each metal atom, relaxed, undid that and relaxed again, and kept any form that was over 0.04 eV lower with no O–O or metal–metal bond. A wider search can still find lower ones. A sputtered or ALD film isn't made so, and its structure may differ.", "known_errors": "At three sites in r²SCAN with a whole hole, a 3×3×3 mesh in place of the four k-points changed the cross-section by 1% on average, and moved the edge and peaks by at most 0.1 eV, though a faint peak can come or go. No larger cell was tried, and no second code has repeated a spectrum.", "lab_check": "Six measured peaks of crystalline β-Ga₂O₃, In₂O₃ and Mg(OH)₂ were compared with our nearest ones. On the scale that we had fixed beforehand, from the highest peaks of ZnO and MgO, r²SCAN's with a whole hole were 1.0 eV off on average, or 30% of the peaks' spacing, which misses our bar of 15%. That matched different peaks of MgO, so after seeing the spectra we set the scale here on ZnO alone. On it the miss is 0.5 eV (15%) with a whole hole in either functional, which is no fresh test. Half a hole does as well on the oxides, but gives no separate first peak in the hydroxide. The heights weren't checked, and we found no measured spectrum of a film like these or of a defect.", "series": "O K edges: added H atoms in amorphous In–Ga–Zn oxide (In:Ga:Zn = 3:2:1)", "cell": {"name": "cell 1, site 159", "atoms_with_no_defect": "In36 Ga24 Zn12 O102", "side_Å": 13.07, "film's_density_g/cm³": 6.15}, "charge": "+1", "hydrogen_is": "a hydroxyl", "atoms_within_4_Å_of_the_defect_or_described_below,_by_their_numbers_in_this_cell,_xyz_in_Å": "H 174: 0.00 0.00 0.00; O 152: -0.52 -0.66 -0.52; O 92: 0.69 1.07 1.19; In 15: -2.24 -0.61 0.77; In 27: 0.88 -2.34 -0.67; Ga 37: 2.25 0.00 1.37; O 168: 1.00 1.75 -1.71; O 138: 1.65 -1.73 1.14; Ga 42: 0.87 2.50 -0.05; Zn 65: -0.05 0.35 -2.67; O 107: 1.35 -1.06 -2.50; O 159: -1.69 0.46 2.51; O 88: -2.87 1.38 0.01; O 147: 3.26 0.52 -0.03; Ga 45: -0.10 1.53 2.93; O 93: -1.49 -2.20 2.27; In 24: 2.87 0.41 -2.14; O 128: -1.76 -0.41 -3.19; O 126: -3.08 -1.91 -0.61; O 110: -0.51 3.73 -0.06; Ga 57: -2.39 -1.89 -2.23; O 156: -0.40 -3.87 0.03; Ga 41: -0.90 -1.09 3.72", "O": "atom 152", "is": "a hydroxyl's O", "neighbours_(and_how_many_O_each_metal_has)": "In at 2.15 Å (6 O), In at 2.19 Å (5 O), Zn at 2.42 Å (5 O); H at 0.985 Å", "from_the_defect_Å": 0.98, "in_the_perfect_film": "Ga at 2.01 Å (5 O), In at 2.12 Å (5 O), In at 2.12 Å (5 O), Zn at 2.15 Å (5 O)", "moved_from_there_Å": 0.6, "initial-state_shift_in_r²SCAN_eV": 0.54, "of_which_the_change_from_the_perfect_film_eV": 0.82, "absorption_in_the_perfect_film": {"cross-section_in_Mb_at_every_0.5_eV_from_528_eV": {"r²SCAN, whole hole": "0.00 0.00 0.00 0.00 0.00 0.02 0.06 0.13 0.30 0.54 0.80 1.05 1.09 0.87 0.64 0.60 0.60 0.66 0.72 0.75 0.74 0.67 0.64 0.68 0.69 0.64 0.57 0.54 0.53 0.46 0.44 0.46 0.43 0.35 0.29 0.27 0.28 0.30 0.30 0.31 0.33", "r²SCAN, half a hole": "0.00 0.00 0.00 0.00 0.02 0.04 0.09 0.18 0.31 0.49 0.80 1.07 1.03 0.86 0.78 0.73 0.71 0.76 0.85 0.91 0.85 0.78 0.76 0.77 0.81 0.81 0.76 0.74 0.66 0.60 0.62 0.60 0.51 0.41 0.35 0.34 0.34 0.34 0.35 0.36 0.37", "LAK, whole hole": "0.00 0.00 0.00 0.00 0.01 0.02 0.07 0.15 0.33 0.56 0.81 1.03 1.05 0.82 0.62 0.58 0.57 0.64 0.71 0.72 0.70 0.62 0.61 0.65 0.65 0.60 0.53 0.51 0.49 0.45 0.44 0.47 0.42 0.34 0.29 0.28 0.29 0.30 0.30 0.32 0.33"}, "peaks_in_eV_(and_Mb)": {"r²SCAN, whole hole": "533.8 (1.11), 537.7 (0.75), 539.8 (0.69)", "r²SCAN, half a hole": "533.6 (1.09), 537.5 (0.91), 540.2 (0.82)", "LAK, whole hole": "533.8 (1.08), 537.4 (0.72), 539.8 (0.66)"}, "edge_eV": {"r²SCAN, whole hole": 531.88, "r²SCAN, half a hole": 531.79, "LAK, whole hole": 531.81}, "mean_energy_eV": {"r²SCAN, whole hole": 538.52, "r²SCAN, half a hole": 538.77, "LAK, whole hole": 538.5}}, "absorption_with_the_defect": {"cross-section_in_Mb_at_every_0.5_eV_from_528_eV": {"r²SCAN, whole hole": "0.00 0.00 0.00 0.00 0.00 0.00 0.00 0.00 0.02 0.06 0.15 0.30 0.48 0.71 0.87 0.85 0.76 0.80 0.95 1.12 1.25 1.18 1.11 1.21 1.18 0.91 0.66 0.58 0.50 0.41 0.36 0.31 0.27 0.24 0.23 0.21 0.20 0.22 0.25 0.28 0.31", "r²SCAN, half a hole": "0.00 0.00 0.00 0.00 0.00 0.00 0.00 0.02 0.04 0.09 0.18 0.28 0.43 0.65 0.78 0.68 0.58 0.57 0.60 0.77 1.03 1.13 1.12 1.19 1.38 1.41 1.35 1.25 0.97 0.73 0.58 0.46 0.38 0.33 0.28 0.26 0.24 0.26 0.29 0.33 0.35", "LAK, whole hole": "0.00 0.00 0.00 0.00 0.00 0.00 0.00 0.00 0.02 0.05 0.13 0.26 0.43 0.66 0.87 0.91 0.82 0.82 0.95 1.10 1.24 1.19 1.07 1.12 1.13 0.91 0.65 0.56 0.49 0.40 0.36 0.32 0.27 0.25 0.24 0.22 0.21 0.22 0.24 0.28 0.31"}, "peaks_in_eV_(and_Mb)": {"r²SCAN, whole hole": "535.1 (0.88), 538.1 (1.25), 539.7 (1.23)", "r²SCAN, half a hole": "535.0 (0.78), 540.3 (1.42)", "LAK, whole hole": "535.3 (0.92), 538.1 (1.25), 539.8 (1.15)"}, "edge_eV": {"r²SCAN, whole hole": 533.36, "r²SCAN, half a hole": 533.35, "LAK, whole hole": 533.47}, "mean_energy_eV": {"r²SCAN, whole hole": 539.07, "r²SCAN, half a hole": 539.77, "LAK, whole hole": 539.09}}, "change_from_the_perfect_film_eV": {"edge": {"r²SCAN, whole hole": 1.48, "r²SCAN, half a hole": 1.56, "LAK, whole hole": 1.66}, "mean energy": {"r²SCAN, whole hole": 0.55, "r²SCAN, half a hole": 1.0, "LAK, whole hole": 0.59}}, "run_times": ["r²SCAN ground state, with core levels and field gradients, in VASP, 2 runs (174 to 175 atoms): 734 to 968 s each on 16 vCPUs (AMD EPYC).", "r²SCAN single point with a core hole, and its absorption at that density, in VASP, 2 runs (174 to 175 atoms): 2,003 to 2,113 s each on 16 vCPUs (AMD EPYC, Intel Xeon).", "r²SCAN single point with half a core hole, and its absorption at that density, in VASP, 2 runs (174 to 175 atoms): 1,598 to 4,029 s each on 16 vCPUs (AMD EPYC, Intel Xeon).", "LAK single point with a core hole, and its absorption at that density, in VASP, 2 runs (174 to 175 atoms): 1,742 to 2,621 s each on 16 vCPUs (AMD EPYC).", "LAK ground state, with core levels and field gradients, in VASP, 2 runs (174 to 175 atoms): 875 to 1,047 s each on 16 vCPUs (AMD EPYC)."]}